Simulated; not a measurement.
{"formula": "Li3CuAt4", "space_group": "I-42m", "property": "electric field gradients and quadrupole couplings", "method": {"name": "r²SCAN+rVV10", "program": "dft", "known_error": "In our tests on 74 crystals, 83 quadrupole couplings of various elements lay typically 10% from the measured ones, and within 25% four times in five, though small ones can be far off."}, "notes": ["The gradients are for atoms at rest. Vzz is the tensor's principal value of largest size. A coupling is the size of eQVzz/h, for the isotope's tabulated quadrupole moment Q (Stone, IAEA, INDC(NDS)-0833, 2021). A site's number counts its element's sites in the structure's order.", "Spin–orbit coupling is left out, which can move the gradients at and beside At. In our tests it moved some heavy elements' by next to nothing, and Bi's in Bi₂Se₃ by over half.", "We haven't compared a gradient at At with measurement, so the known error doesn't cover it.", "The remaining notes are on the crystal's structure and ground state.", "Nearly all the compounds of At from which the hull is built are copies of like elements' compounds, so a missing competing phase is likelier than usual.", "Spin–orbit coupling, left out unless a result names it, is strong in At. In our r²SCAN tests it raised four astatides' formation energies by 0.2 eV per At atom, lowered KAtF₄'s by as much, and narrowed the astatides' gaps by up to 0.9 eV.", "The gap in r²SCAN+rVV10 is typically 20 to 30% too narrow, by our tests.", "With spin–orbit coupling a gap in r²SCAN+rVV10 is usually too narrow, so it needn't be nearer the real one than the gap without."], "values": {"sites": {"Li1": {"Vzz_1e21_V_per_m2": 0.017, "asymmetry": 0.0, "isotope": "7Li", "quadrupole_coupling_size_MHz": 0.017, "highest_NQR_line_MHz": 0.008}, "Li2": {"Vzz_1e21_V_per_m2": -0.007, "asymmetry": 0.0, "isotope": "7Li", "quadrupole_coupling_size_MHz": 0.0068, "highest_NQR_line_MHz": 0.0034}, "Cu": {"Vzz_1e21_V_per_m2": 0.022, "asymmetry": 0.0, "Vzz_axis": "along c", "isotope": "63Cu", "quadrupole_coupling_size_MHz": 0.119, "highest_NQR_line_MHz": 0.059}, "At": {"Vzz_1e21_V_per_m2": 28.5, "asymmetry": 0.08}}}, "structure": {"cell": {"a": 6.472, "c": 12.896}, "sites": [["Li", "2a", 0, 0, 0], ["Li", "4d", 0, 0.5, 0.25], ["Cu", "2b", 0, 0, 0.5], ["At", "8i", 0.2409, 0.2409, 0.3786]], "relaxed_in": "r²SCAN+rVV10", "starting_structure": "a guess, made by putting other elements into another crystal's structure, with its cell estimated from like compounds, by learned potentials and a fit to DFT's volumes"}, "ground_state": {"method": "r²SCAN+rVV10", "program": "dft", "energy_above_hull_meV_per_atom": 37, "magnetic_order": "none"}, "notes_on_the_results": {"notes": ["By Löwdin's projections, Cu's d orbitals hold 9.94 electrons, and dxy + dx²−y² − (dxz + dyz)/2 − dz² is 0.00, with z along the axis of Vzz. These counts move charge from anions to cations, so they compare only between sites with like neighbours, and to about 0.03 electron. A positive imbalance makes Vzz more positive, but uneven p orbitals, which aren't counted, often outweigh it."]}, "run_times": {"this_property": ["r²SCAN+rVV10 single point with electric field gradients (8 atoms, 147 k-points): 44 s on 4 vCPUs (Intel Xeon).", "r²SCAN+rVV10 single point (8 atoms, 147 k-points): 50 s on 4 vCPUs (Intel Xeon).", "Together these used 6.3 vCPU-minutes."]}}